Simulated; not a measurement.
{"formula": "Cu5O2(SeO3)2Cl2", "space_group": "P2_1/c", "property": "orbital make-up of the electronic states", "method": {"name": "r²SCAN+U (U = 3 eV on Cu), with Löwdin's projections of the states", "program": "our DFT code", "known_error": "In our tests on eleven compounds of Cr to Ni, VASP's U, which acts on other orbitals than our DFT code's, gave the d states 1 to 9 points more of the valence edge, in one made the lowest empty state another band's, and moved the d states' centre up by up to 0.4 eV and the anion's p down by up to 0.6 in the five where those were compared, while another choice of orbitals often changes a share by 10 to 60% of itself."}, "notes": ["Our DFT code projects the states on free atoms' orbitals, made orthogonal by Löwdin's method, and our own script averages over energy, so counts and shares are approximate.", "A shell's centre is the mean energy of the middle 80% of its filled states, over all its element's atoms, and its marks are the means around their 10% and 90% points. Its count includes its share of the bonds, so a formally empty shell has one too.", "What a shell has below the lowest energy that is counted, as in the 2s bands of N, O and F, is left out, so its count can be short.", "Energies are from the valence-band top, and states are counted down to −12 eV. A shell may have gaps between its marks, so its centre is a mean and needn't be a level. Weight in a distant band can pull a mark far out, and the centre too.", "The U lowers the filled states of the shell that it acts on and raises the empty ones, so these figures depend on its size.", "The shares of the highest filled and the lowest empty state are means over any states that are degenerate with them. Those within 0.3 eV can differ, since a flatter band nearby can outweigh that state.", "The rest of the states lies in shells that aren't named, such as most elements' outer s, or in no orbital, as between the atoms. Most metals' empty p shells aren't projected on, so their neighbours' counts and shares take in part of that weight.", "These states are calculated without spin–orbit coupling, which would split Se 4p.", "The remaining notes are on the crystal's structure and ground state.", "In our tests on ten oxides and oxychlorides of divalent Cu, the gap in r²SCAN with a U missed measured ones by 0.4 eV on average, and was from 1.0 too narrow to 0.4 too wide.", "r²SCAN+U can choose the wrong magnetic order, or give one to a crystal that really has none."], "caution": "The crystal's structure or ground state is in some doubt; see the notes after the results.", "structure": {"cell": {"a": 6.065, "b": 13.751, "c": 5.605, "beta": 95.6}, "sites": [["Cu", "2a", 0, 0, 0], ["Cu", "4e", 0.0711, 0.1892, 0.4494], ["Cu", "4e", 0.2401, 0.5036, 0.011], ["Se", "4e", 0.4382, 0.1347, 0.1009], ["Cl", "4e", 0.1668, 0.6742, 0.7636], ["O", "4e", 0.0043, 0.5615, 0.1801], ["O", "4e", 0.2523, 0.2216, 0.1848], ["O", "4e", 0.2772, 0.0579, 0.9265], ["O", "4e", 0.4737, 0.0731, 0.3691]], "relaxed_in": "r²SCAN+U (U = 3 eV on Cu)", "starting_structure": "a measured one from the Crystallography Open Database"}, "values": {"filled_shells": {"Cu 3d": {"electrons_per_atom": 9.2, "centre_eV": -3.45, "lower_mark_eV": -5.5, "upper_mark_eV": -1.6}, "Se 4p": {"electrons_per_atom": 2.1, "centre_eV": -5.35, "lower_mark_eV": -7.2, "upper_mark_eV": -1.9}, "Cl 3p": {"electrons_per_atom": 5.6, "centre_eV": -2.24, "lower_mark_eV": -4.5, "upper_mark_eV": -0.7}, "O 2p": {"electrons_per_atom": 5.0, "centre_eV": -3.46, "lower_mark_eV": -6.9, "upper_mark_eV": -0.9}}, "shares_within_0.3_eV_of_the_valence_band_top_percent": {"O 2p": 57, "Cu 3d": 23, "Cl 3p": 11, "Se 4p": 3, "the rest": 5}, "shares_within_0.3_eV_of_the_conduction_band_bottom_percent": {"Cu 3d": 64, "O 2p": 19, "Cl 3p": 9, "Se 4p": 2, "the rest": 6}, "shares_of_the_highest_filled_state_percent": {"O 2p": 54, "Cu 3d": 25, "Cl 3p": 12, "Se 4p": 3, "the rest": 6}, "shares_of_the_lowest_empty_state_percent": {"Cu 3d": 64, "O 2p": 16, "Cl 3p": 9, "Se 4p": 3, "the rest": 7}}, "ground_state": {"method": "r²SCAN+U", "program": "our DFT code", "energy_above_hull_meV_per_atom": 0, "magnetic_order": "antiferromagnetic"}, "notes_on_the_results": {"notes": ["The remaining notes are on the crystal's structure and ground state.", "The electrons with a U may settle in several states, and this is the lowest that a search found in this cell."]}, "run_times": {"this_property": ["Our DFT code, r²SCAN+U single point with density of states (68 atoms, 45 k-points, 200-point k-mesh for the density of states, spin-polarised): 21 min on 16 vCPUs (AMD EPYC)."]}}